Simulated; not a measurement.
{"formula": "CsNiRuBr6", "space_group": "P312", "property": "band gap", "method": {"name": "HSE06, without phonons or spin–orbit coupling", "program": "dft", "known_error": "In our tests on 44 magnetic insulators of 3d metals, HSE06 missed the measured gap, mostly an edge of absorption, by 0.7 eV on average, and was usually too wide."}, "notes": ["Whether the gap is direct is judged in the zone of the magnetic cell, which is twice as large as the crystal's primitive cell and folds its bands.", "An atomic sphere holds only a third to three quarters of a 4d or 5d ion's spin.", "The remaining notes are on the crystal's structure and ground state.", "r²SCAN+U+rVV10 can choose the wrong magnetic order, or give one to a crystal that really has none."], "caution": "The crystal's structure or ground state is in some doubt; see the notes after the results.", "values": {"band_gap_eV": 1.96, "gap_type": "direct", "least_direct_gap_eV": 1.96, "sizes_of_the_largest_moments_within_atomic_spheres_μB": {"Ni": 1.65, "Ru": 0.79}}, "structure": {"cell": {"a": 6.507, "c": 8.192}, "sites": [["Cs", "1a", 0, 0, 0], ["Ni", "1d", "1/3", "2/3", 0.5], ["Ru", "1f", "2/3", "1/3", 0.5], ["Br", "6l", 0.3652, 0.0047, 0.3243]], "relaxed_in": "r²SCAN+U+rVV10 (U = 2.4 eV on Ni)", "starting_structure": "a calculated one from the Alexandria database"}, "ground_state": {"method": "r²SCAN+U+rVV10", "program": "dft", "energy_above_hull_meV_per_atom": 70, "band_gap_eV": 0.6, "magnetic_order": "antiferromagnetic"}, "notes_on_the_results": {"notes": ["The remaining notes are on the crystal's structure and ground state.", "In its magnetic order, a distortion strains the crystal by up to 0.4% and shifts atoms by up to 0.03 Å, which is averaged out in the structure that is given.", "The ground state leaves out spin–orbit coupling, which is strong on Ru, and can change or remove the moments, and with them the order and any gap."]}, "run_times": {"this_property": ["HSE06 single point with band energies (18 atoms, 12 k-points, bands at 6 k-points, spin-polarised): 3.5 min on 16 vCPUs (Intel Xeon)."]}}